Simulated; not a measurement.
{"defect": "Cl in place of O", "place": "8.8 Å from the electrode's outer plane at interface 1, in the monoclinic HfO₂", "stack": "monoclinic HfO₂(001) between Ti₃AlC(001) electrodes", "series": ["Cl in place of O, in a stack of monoclinic HfO₂(001) between Ti₃AlC(001) electrodes, by its depth", "Impurities in place of O in the middle of the oxide, in a stack of monoclinic HfO₂(001) between Ti₃AlC(001) electrodes, by the element", "Cl in place of O in the middle of the oxide, for monoclinic HfO₂ between electrodes, by the electrode"], "model": "The clean cell has 276 atoms and an area of 132 Å², with sides of 11.5 and 11.6 Å. It repeats the electrode and the oxide with no vacuum, so it's a shorted capacitor with two interfaces, whose outer planes of metal are 18.8 Å apart. The electrode is 5 atomic planes of cubic antiperovskite Ti₃AlC(001), ending in its planes of Ti and Al, as a stand-in for TiAlC. It's strained by −1.7% and −3.0% in the plane, to fit the oxide, which has r²SCAN's lattice. The oxide has its exact formula, with no further oxygen for the electrode. From interface 1 to 2, its planes of 10 cations have 10, 20, 20, 20, 20, 20 and 10 O atoms before, between and after them. The learned potential PET-MAD annealed its faces from 2200 K, with springs that kept the electrode whole and the layers from mixing. r²SCAN took the lowest of 2 such stacks, tried 14 local disturbances on it (none of the last round lowered it by over 0.06 eV), and relaxed its atoms and period. It is one model, and a real interface has many structures.", "method": "Plane-wave PAW DFT, with waves that fade out about a cutoff of 510 eV and end at 561, a shifted 2×2×1 k-mesh and 0.2 eV of Gaussian smearing, extrapolated to none. The meta-GGA r²SCAN and the screened hybrid HSE06 each relaxed all the atoms, and the meta-GGA LAK is a single point on r²SCAN's structures. Each functional's last run had a search for lower electronic states, and a free spin unless a note says otherwise. A hybrid gives the oxide the widest gap of these, and is the least suited to the metal. The learned potential PET-MAD relaxed 13 starts at this site. r²SCAN relaxed 2 of the resulting forms, and then the lowest with its ions moved as for a higher and a lower charge. HSE06 began from r²SCAN's lowest, from any near rival of another charge, and with those moves if a level lay near the Fermi level. Before r²SCAN's lowest form was chosen, another learned potential relaxed 64 distortions of the best so far, which gave no new form to try. The lattice is the clean stack's. Every formation energy includes r²SCAN's step to a 4×4×1 mesh, which is −0.00 eV. The oxide's band edges are its bulk's in the same functional, lined up by the potential at its inner atoms. The cell is neutral, so any charge on the defect comes from the electrodes, whose Fermi level sets it. Every value is for this cell's 7.5 × 10¹³ defects per cm², with no correction to a lone defect. Inside the oxide that density favours smaller charges, lowers a positive defect's levels and raises a negative one's. No value has vibrations or temperature.", "known_errors": "Against 10 measured barriers for electrons, in stacks with stoichiometric interfaces, HSE06 was 1.34 eV off on average (42% of their size), mostly too low. That failed our check, as it did no better between like cases than predicting no change. Against 8 measured barriers for electrons, in stacks with oxidised interfaces, HSE06 was 0.80 eV off on average (25% of their size), mostly too low. That failed our check, as it did no better between like cases than predicting no change. A defect's shift of the barrier had the measured sign in 9 of 9 cases in HSE06, as a median over sites, though 7 of those medians were under 0.1 eV. No formation energy or size of a shift was checked. Where this model's barriers differ from a real gate's, a defect inside the oxide can take another charge there, and its energy differs by about its charge times that. In r²SCAN, doubling the cell's area (at one k-point) lowered the formation energies of charged defects inside the oxide by 0.07 to 0.21 eV in HfO₂ (four cases, averaging 3.5% of their mean size) and by 0.4 to 0.5 eV in SiO₂ (three, 23%). It moved two in amorphous Al₂O₃ by −0.1 and +0.7 eV, the second of which had rebuilt the small cell's glass, and two at an interface by up to 0.06 eV. A harder search, from other random starts, agreed within 0.02 eV in 22 of 23 sampled cases, and lowered one O vacancy in a glass by 1.4 eV (23%). Both used only PET-MAD. Further starts from another learned potential lowered 5 of 50 cases by over 0.1 eV, by a median of 0.4 eV (19%) and up to 4.8, and the method says whether this case had those. No search annealed, so a lower form can still be missed, above all in a glass.", "notes": ["With a free spin HSE06 makes a false magnet of this electrode (0.12 μB on its average atom), so its values here have no spin.", "In LAK and r²SCAN the spins of far atoms differ from the clean stack's, which adds noise to that energy.", "In LAK the program warned that some Bader basins are unstable, as they can be in a metal, so those atoms' charges are less sure."], "conventions": "A formation energy exchanges atoms with Cl₂ molecules and O₂ molecules. Edges and peaks count from the Fermi level, and the near atoms' places from the defect, with z rising through the oxide from interface 1 to 2. The barrier runs from the Fermi level to the oxide's conduction edge, and HSE06's is for its own relaxed stack. The bands' shift fades towards a far electrode because the two are shorted. A peak is one in the density of Kohn–Sham states on the oxide's atoms near the defect, between −5 and +2.8 eV, and isn't a charge transition level. An orbital of both spins that lay wholly on those atoms would count as two states. The defect's charge state counts from the clean site, and is inferred from the count of electrons, the spin and the electrode's gain of Bader electrons, where those agree. Other charge states are given if they were found within 0.7 eV in r²SCAN, or 0.35 in HSE06. The electrode's gain is a tenth to four fifths of the charge, since the oxide's polarisation offsets part of it, and its outer layer can take part.", "the_site_in_the_clean_stack_in_r²SCAN": [{"atom": "O180", "bonds_angstrom": ["Hf 2.03", "Hf 2.08", "Hf 2.14"], "bader_charge": -1.34}], "formation_energy_eV": {"HSE06": 5.6, "LAK": 5.68, "r²SCAN": 5.54}, "inferred_charge_state": {"HSE06": "+1", "LAK": "+1", "r²SCAN": "+1"}, "electron_barrier_of_the_clean_interface_eV": {"HSE06": 0.84, "LAK": 0.69, "r²SCAN": 0.57}, "agreement_of_the_functionals": {"formation_energy": "the same sign in all, with a spread of 0.14 eV, or 2% of its mean size"}, "relaxed_structure": {"HSE06": {"bonds_angstrom": {"Cl277": {"Hf171": 2.42, "Hf175": 2.48, "Hf201": 2.57, "Hf205": 2.95}}, "largest_move_of_a_host_atom_angstrom": {"within 5 Å": 0.39, "beyond": 0.15}, "near_atoms_angstrom": {"Cl277": [0.0, 0.0, 0.0], "Hf171": [-2.09, -0.17, -1.21], "Hf175": [2.2, 0.97, -0.61], "Hf201": [-0.43, 1.77, 1.81], "O189": [2.35, -0.93, 0.73], "O210": [0.21, 0.02, 2.7], "O191": [-2.25, 1.37, 0.68], "O166": [-1.06, -1.97, -1.56], "O195": [1.6, 1.98, 1.19], "O160": [1.96, -0.67, -1.94], "O151": [-0.75, 0.25, -2.81], "Hf205": [0.94, -1.89, 2.06], "O196": [-0.78, -2.61, 1.22], "O182": [-3.12, -1.11, 0.33], "O165": [1.43, 2.65, -1.45], "O186": [-0.68, 3.5, 0.43], "Hf145": [0.08, -1.6, -3.3]}}, "r²SCAN": {"bonds_angstrom": {"Cl277": {"Hf171": 2.41, "Hf175": 2.48, "Hf201": 2.56, "Hf205": 2.95}}, "largest_move_of_a_host_atom_angstrom": {"within 5 Å": 0.39, "beyond": 0.18}}}, "electrons": {"HSE06": {"oxide_edges_nearest_the_defect_in_the_clean_stack_eV": {"valence": -4.84, "conduction": 0.85}, "those_edges_as_the_layer_of_defects_shifts_them_eV": {"valence": -5.0, "conduction": 0.68}, "peaks_that_it_adds_in_that_gap": "none found", "bader_electrons_gained_by_the_electrode": 0.14, "bader_charges": {"Cl277": -0.7, "Hf171": 2.72, "Hf175": 2.7, "Hf201": 2.74, "Hf205": 2.77}, "their_changes_from_the_clean_stack": {"Hf171": -0.05, "Hf175": -0.07, "Hf201": -0.03, "Hf205": 0.0}, "shift_of_the_oxide's_bands_eV_by_distance_from_that_interface": {"4 Å": -0.07, "6 Å": -0.15, "10 Å": -0.17, "13 Å": -0.12, "15 Å": -0.05}}, "LAK": {"oxide_edges_nearest_the_defect_in_the_clean_stack_eV": {"valence": -4.11, "conduction": 0.7}, "those_edges_as_the_layer_of_defects_shifts_them_eV": {"valence": -4.26, "conduction": 0.54}, "peaks_that_it_adds_in_that_gap": "none found", "bader_electrons_gained_by_the_electrode": 0.12, "bader_charges": {"Cl277": -0.72, "Hf171": 2.73, "Hf175": 2.71, "Hf201": 2.75, "Hf205": 2.78}, "their_changes_from_the_clean_stack": {"Hf171": -0.05, "Hf175": -0.07, "Hf201": -0.03, "Hf205": 0.0}, "spin_on_the_near_atoms_muB": 0.0, "shift_of_the_oxide's_bands_eV_by_distance_from_that_interface": {"4 Å": -0.03, "6 Å": -0.12, "10 Å": -0.16, "13 Å": -0.13, "15 Å": -0.07}}, "r²SCAN": {"oxide_edges_nearest_the_defect_in_the_clean_stack_eV": {"valence": -4.01, "conduction": 0.57}, "those_edges_as_the_layer_of_defects_shifts_them_eV": {"valence": -4.16, "conduction": 0.43}, "peaks_that_it_adds_in_that_gap": "none found", "bader_electrons_gained_by_the_electrode": 0.1, "bader_charges": {"Cl277": -0.69, "Hf171": 2.67, "Hf175": 2.66, "Hf201": 2.7, "Hf205": 2.73}, "their_changes_from_the_clean_stack": {"Hf171": -0.05, "Hf175": -0.07, "Hf201": -0.03, "Hf205": 0.0}, "spin_on_the_near_atoms_muB": 0.0, "shift_of_the_oxide's_bands_eV_by_distance_from_that_interface": {"4 Å": -0.03, "6 Å": -0.11, "10 Å": -0.16, "13 Å": -0.12, "15 Å": -0.06}}}, "run_times": ["search of the defect's forms with the learned potential PET-MAD (276 atoms): 210 s on 16 vCPUs (AMD EPYC).", "relaxation with r²SCAN (276 atoms): 187 s on 16 vCPUs (AMD EPYC).", "single point with r²SCAN, 3 runs (276 atoms): 1,720 to 3,830 s each on 32 vCPUs (AMD EPYC, Intel Xeon).", "relaxation with r²SCAN, 3 runs (276 atoms): 1,048 to 3,894 s each on 32 vCPUs (AMD EPYC, AMD EPYC 9755).", "relaxation with r²SCAN, 2 runs (276 atoms): 51 to 88 s each on one H100.", "relaxations with a learned potential, and not DFT (276 atoms): 7 s on one shared H100.", "single point with r²SCAN (276 atoms): 109 s on one H200.", "single point with r²SCAN (276 atoms): 2,848 s on 60 vCPUs (AMD EPYC).", "single point with HSE06, 3 runs (276 atoms): 100 to 821 s each on one H200.", "relaxation with HSE06 (276 atoms): 51 s on one H200.", "relaxation with HSE06 (276 atoms): 2,627 s on 32 vCPUs (AMD EPYC 9755).", "run in the DFT code that needed a larger machine (276 atoms): 2,291 s on 32 vCPUs (AMD EPYC 9755).", "single point with HSE06 (276 atoms): 2,231 s on 60 vCPUs (AMD EPYC).", "single point with LAK, 2 runs (276 atoms): 1,757 to 1,885 s each on 32 vCPUs (AMD EPYC)."]}